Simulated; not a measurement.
{"formula": "La5AgS8", "space_group": "I-4", "property": "electronic permittivity and Born charges", "method": {"name": "HSE06 perturbation theory, with the ions held, on the structure from r²SCAN", "program": "dft", "known_error": "In our tests of HSE06 on 19 crystals without moments, the electronic permittivity was typically 2% from the measured one, and at worst 35% too low."}, "notes": ["Those differ slightly, which adds to the error of any difference between the runs, and can by itself fail a check.", "The indices and the reflectance, at normal incidence, hold well below the gap and above the vibrations, and the polarisability is by Clausius and Mossotti's relation. A single permittivity is a mean over directions, and the single index and the reflectance follow from the mean electronic permittivity. The principal indices are listed lowest first, and the birefringence is their spread.", "Tensors have x along a and y in the plane of a and b, and a Born tensor is that of the atom at its site's listed position, with a row for each direction of the field. An element's sites are numbered in the structure's order.", "The structure's stability wasn't tested in HSE06.", "The remaining notes are on the crystal's structure and ground state.", "r²SCAN puts Cu's and Ag's filled d levels too high, so such a compound's gap is typically 0.6 to 1.1 eV too narrow, and can close."], "caution": "Some of these results are doubtful; see the notes after them.", "values": {"electronic_permittivity": 6.91, "refractive_index": 2.63, "principal_refractive_indices": [2.619, 2.634, 2.634], "birefringence": 0.015, "reflectance_below_the_gap": 0.201, "electronic_polarisability_Å3_per_formula_unit": 52.7, "electronic_permittivity_tensor": [[6.94, 0, 0], [0, 6.94, 0], [0, 0, 6.86]], "born_charges_e": [{"site": "Ag", "mean": 1.54, "tensor": [[1.66, -0.07, 0], [0.07, 1.66, 0], [0, 0, 1.29]]}, {"site": "La1", "mean": 4.08, "tensor": [[3.97, -0.06, 0], [0.06, 3.97, 0], [0, 0, 4.29]]}, {"site": "La2", "mean": 4.15, "tensor": [[4.04, -0.12, 0.03], [-0.11, 4.22, -0.03], [0.03, 0.07, 4.2]]}, {"site": "S1", "mean": -2.77, "tensor": [[-3.04, 0.01, -0.23], [-0.03, -2.26, -0.3], [-0.26, -0.25, -3.01]]}, {"site": "S2", "mean": -2.78, "tensor": [[-2.97, 0.28, 0.21], [0.23, -2.8, 0.1], [0.34, 0.13, -2.58]]}]}, "structure": {"cell": {"a": 8.705, "c": 8.793}, "sites": [["Ag", "2a", 0, 0, 0], ["La", "2c", 0, 0.5, 0.25], ["La", "8g", 0.1331, 0.2508, 0.6322], ["S", "8g", 0.0677, 0.319, 0.9534], ["S", "8g", 0.0773, 0.1829, 0.3165]], "relaxed_in": "r²SCAN", "starting_structure": "a calculated one from the Materials Project"}, "ground_state": {"method": "r²SCAN", "program": "dft", "energy_above_hull_meV_per_atom": 28, "magnetic_order": "none"}, "notes_on_the_results": {"notes": ["The field's k-mesh was a little too coarse. So HSE06's response is corrected by two thirds of the change that r²SCAN shows from that mesh to a converged one, since HSE06's electronic permittivity changed by about that share in our tests. Uncorrected, the mean electronic permittivity is 6.74."]}, "run_times": {"this_property": ["HSE06 single point (14 atoms, 16 k-points): 24 s on 16 vCPUs (AMD EPYC).", "HSE06 DFPT permittivity and Born charges with their ground state (14 atoms, 16 k-points): 11 min on 16 vCPUs (AMD EPYC).", "r²SCAN DFPT permittivity and Born charges with their ground state (14 atoms, 16 k-points): 52 s on 16 vCPUs (AMD EPYC).", "r²SCAN DFPT permittivity and Born charges with their ground state (14 atoms, 45 k-points, further k-points of its own for the field's response): 19 s on 4 vCPUs (AMD EPYC 9R45).", "Together these used 3.3 vCPU-hours."]}}